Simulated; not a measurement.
{"series": "H that leaves one passivated site, to end in a nearby bond (at H125, a dangling bond on Si, backed by two Si and one Ge) in a stack of SiO₂ on strained Si₀.₇₅Ge₀.₂₅(110), by the charge", "what_changes": "the charge", "about": "These values are gathered from the members' own records, and the series may have further members that aren't given here. A pair of members is compared in the methods that have both. The methods disagree on it if two put it in opposite orders, each by more than any stated margin, and it's otherwise too close to tell if one is within that margin. Signs are counted likewise. A percentage is null where the mean size is within the margin. Agreement between methods doesn't show that they're right.", "quantities": [{"quantity": "the reverse barrier, in eV", "methods_and_checks": ["Plane-wave PAW DFT, with waves that fade out about a cutoff of 510 eV and end at 561, the one k-point (¼, ¼, ¼) and 0.01 eV of Gaussian smearing. A learned potential proposed each route, and r²SCAN and HSE06 each relaxed its ends and its elastic band, unless a member's note says otherwise. The other hybrids are single points on HSE06's path, and the other functionals on r²SCAN's. Each member has its own lowest route, so the partner atoms can differ, as well as what the series changes. A route has a start and an end. Each is this route's own local minimum, with the reactants or the products side by side, and their lowest form can lie well under it. Against 10 measured activation energies of H₂'s reaction with dangling bonds and of the H's loss, with zero-point terms, HSE06 was 0.35 eV off on average (16% of their size). That missed our marks, but beat predicting no change between like cases. The others' mean misses were: HISS 0.36 eV (17%), r²SCAN 0.39 eV (18%). At the Si and Ge of a channel, its barriers counted from H₂ in the gas were on average 0.33 eV too low (21%), and its energies to free an H atom 0.48 eV too high (18%). Some of the measured barriers count from H₂ dissolved in the oxide, which could move that first error by 0.1 eV (6%) either way. Those are all in Si, SiGe, SiC or SiO₂, and no other material's, passivant's or step's energy was checked."], "members": [{"member": "no added charge", "note": "It breaks Si2–H232 and Si10–Si12. It forms Si10–H232 and Si12–H232. In HSE06 the path from the end has to climb at least 1.30 eV out of a well past the top, which is more than its barrier. So no rate is given that way. In HSE06 the path passes a well of at least 1.30 eV, so it is more than one step, and only one of its tops was climbed. In r²SCAN the path from the end has to climb at least 1.03 eV out of a well past the top, which is more than its barrier. So no rate is given that way. In r²SCAN the path passes a well of at least 1.03 eV, so it is more than one step, and only one of its tops was climbed. In r²SCAN another route's end, with the products placed otherwise, lies 0.06 eV under this one's, so the barrier from there is that much higher.", "HSE06": 0.64, "HISS": 0.77, "r²SCAN": 0.6, "RPBE": 0.52}, {"member": "+1", "note": "It breaks Si2–H232 and Si10–Si12. It forms Si10–H232 and Si12–H232. In HSE06 the program warned that an end may lie above its minimum, which would make the barrier from it too low. In HSE06 the path passes a well of at least 1.55 eV, which may come from a detour of the band, and only one of its tops was climbed. In r²SCAN another route's end, with the products placed otherwise, lies 0.05 eV under this one's, so the barrier from there is that much higher.", "HSE06": 0.6, "HISS": 0.75, "r²SCAN": 0.58}], "agreement": {"margin": 0.05, "all methods": {"on_each_member's_sign": {"agree": 2, "disagree": 0}, "on_each_pair's_order": {"agree": 0, "disagree": 0, "too_close_to_tell": 1}}, "HISS against HSE06": {"on_each_member's_sign": {"agree": 2, "disagree": 0}, "on_each_pair's_order": {"agree": 0, "disagree": 0, "too_close_to_tell": 1}, "mean_difference": 0.14, "mean_absolute_difference_as_percent_of_the_mean_size": 22.6, "mean_absolute_difference_in_changes_between_members_as_percent_of_their_mean_size": null}, "r²SCAN against HSE06": {"on_each_member's_sign": {"agree": 2, "disagree": 0}, "on_each_pair's_order": {"agree": 0, "disagree": 0, "too_close_to_tell": 1}, "mean_difference": -0.03, "mean_absolute_difference_as_percent_of_the_mean_size": 4.8, "mean_absolute_difference_in_changes_between_members_as_percent_of_their_mean_size": null}}}, {"quantity": "the top's height over the separated reactants, with the site neutral, any molecule in the gas and any carrier at the band edge of Si₀.₇₅Ge₀.₂₅, in eV", "methods_and_checks": ["Plane-wave PAW DFT, with waves that fade out about a cutoff of 510 eV and end at 561, the one k-point (¼, ¼, ¼) and 0.01 eV of Gaussian smearing. A learned potential proposed each route, and r²SCAN and HSE06 each relaxed its ends and its elastic band, unless a member's note says otherwise. The other hybrids are single points on HSE06's path, and the other functionals on r²SCAN's. Each member has its own lowest route, so the partner atoms can differ, as well as what the series changes. A route has a start and an end. Each is this route's own local minimum, with the reactants or the products side by side, and their lowest form can lie well under it. Against 10 measured activation energies of H₂'s reaction with dangling bonds and of the H's loss, with zero-point terms, HSE06 was 0.35 eV off on average (16% of their size). That missed our marks, but beat predicting no change between like cases. The others' mean misses were: HISS 0.36 eV (17%), r²SCAN 0.39 eV (18%). At the Si and Ge of a channel, its barriers counted from H₂ in the gas were on average 0.33 eV too low (21%), and its energies to free an H atom 0.48 eV too high (18%). Some of the measured barriers count from H₂ dissolved in the oxide, which could move that first error by 0.1 eV (6%) either way. Those are all in Si, SiGe, SiC or SiO₂, and no other material's, passivant's or step's energy was checked."], "members": [{"member": "no added charge", "note": "It breaks Si2–H232 and Si10–Si12. It forms Si10–H232 and Si12–H232. In HSE06 the path from the end has to climb at least 1.30 eV out of a well past the top, which is more than its barrier. So no rate is given that way. In HSE06 the path passes a well of at least 1.30 eV, so it is more than one step, and only one of its tops was climbed. In r²SCAN the path from the end has to climb at least 1.03 eV out of a well past the top, which is more than its barrier. So no rate is given that way. In r²SCAN the path passes a well of at least 1.03 eV, so it is more than one step, and only one of its tops was climbed. In r²SCAN another route's end, with the products placed otherwise, lies 0.06 eV under this one's, so the barrier from there is that much higher.", "HSE06": 2.71, "HISS": 3.01, "r²SCAN": 2.61, "RPBE": 2.42}, {"member": "+1", "note": "It breaks Si2–H232 and Si10–Si12. It forms Si10–H232 and Si12–H232. In HSE06 the program warned that an end may lie above its minimum, which would make the barrier from it too low. In HSE06 the path passes a well of at least 1.55 eV, which may come from a detour of the band, and only one of its tops was climbed. In r²SCAN another route's end, with the products placed otherwise, lies 0.05 eV under this one's, so the barrier from there is that much higher.", "HSE06": 2.46, "HISS": 2.52, "r²SCAN": 2.55}], "agreement": {"margin": 0.05, "all methods": {"on_each_member's_sign": {"agree": 2, "disagree": 0}, "on_each_pair's_order": {"agree": 1, "disagree": 0}}, "HISS against HSE06": {"on_each_member's_sign": {"agree": 2, "disagree": 0}, "on_each_pair's_order": {"agree": 1, "disagree": 0}, "mean_difference": 0.18, "mean_absolute_difference_as_percent_of_the_mean_size": 7.0, "mean_absolute_difference_in_changes_between_members_as_percent_of_their_mean_size": 96.0}, "r²SCAN against HSE06": {"on_each_member's_sign": {"agree": 2, "disagree": 0}, "on_each_pair's_order": {"agree": 1, "disagree": 0}, "mean_difference": -0.005, "mean_absolute_difference_as_percent_of_the_mean_size": 3.7, "mean_absolute_difference_in_changes_between_members_as_percent_of_their_mean_size": 76.0}}}]}